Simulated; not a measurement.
{"film": "amorphous In–Ga–Zn oxide (In:Ga:Zn = 2:1:1)", "defect": "one added H", "series": "Added H atoms in amorphous In–Ga–Zn oxide (In:Ga:Zn = 2:1:1), from site to site", "method": "Plane-wave PAW DFT in our DFT code, at the one k-point (¼, ¼, ¼) and at the film's own fixed lattice. r²SCAN found the structures, with the middle of a smooth cutoff at 330 eV in the searches and then at 540 eV. HSE06, DD-PBE0 and HISS are single points at those structures, at 510 eV. DD-PBE0 has 1/ε∞ = 0.267 of exact exchange, by the film's calculated ε∞, and HISS is a double range-separated hybrid. An even number of electrons was relaxed without spin, and then tested for a lower magnetic state in r²SCAN, but in the hybrids only at saddles with a narrow gap. \"HSE06, relaxed\" is no single point, but has each structure converged again in HSE06. At each charge DFT relaxed starting structures about the site, and for a full shell that stayed there a learned potential proposed more. The lowest form at the site was taken, which needn't be the lowest in the cell. Where hops were searched, it then settled, step by step, into any lower minimum that it reaches with its electrons kept, either over less than 0.2 eV or, if that minimum is no hop away, by a way no higher than its lowest hop. Values are for the settled form unless they say otherwise. H was searched throughout one sphere, of radius 3.5 Å about an O, so its forms lie at different places. At +1 it's a hydroxyl. At −1 it was searched as H⁻ on metal, and separately as a hydroxyl beside two electrons that metals trap within 4.2 Å of the H, and a level takes the lower of those in each method unless it says otherwise. That second search mostly began by drawing two metals together as the O between them made way. It had no learned potential, hops or settling, so how fast its form arises is unknown, and charge 0 wasn't started from it. A formation energy has the Fermi level at the conduction edge, counts O from ½O₂ and H from ½H₂ at rest, and has Kumagai and Oba's correction for a charge's images. A level (q/q′) is the Fermi level at which those charges tie. Levels are counted from the same method's conduction edge in the perfect cell, with its atoms at rest, so a negative one is in the gap and a positive one in the band. That edge is at Γ, from a 2×2×2 mesh. Electrons that spread over more than a quarter of the atoms are the band's, and give no value. Atoms' shares and charges, lengths and harmonic wavenumbers are r²SCAN's. A free energy adds the ideal gas and three modes for each atom that comes or goes, and no other change in the film's vibrations or edges. To see whether the glass itself had relaxed, each full shell's form was undone, with any missing O put back in the best of up to 25 holes. A form one hop away wasn't, and may include such a gain. It's the end of one of the lowest few hops, and others may end lower. In, Ga and Zn count as bonded to O within 2.65, 2.35 and 2.5 Å, and to H within 2.45, 2.2 and 2.25. A bond to O is broken or made if it passes that by 0.15 Å on both sides. Coordinates are in Å from the O, the vacant site, the H or the middle of two H.", "film's_making": "The film is modelled by 8 cubic, periodic and stoichiometric cells of 171 atoms, with no surface and no hydrogen of their own. A learned potential cooled each from a melt, at 10 K/ps from 1,900 to 700 K, at no pressure. r²SCAN relaxed the cells to zero pressure, though a cube keeps a shear stress of about 1 GPa, and aged them: it put a vacancy (neutral, and +2) or a proton at each O, or a hydride beside each metal atom, relaxed, undid that and relaxed again, and kept any form that was over 0.04 eV lower with no O–O or metal–metal bond. A wider search can still find lower ones. A sputtered or ALD film isn't made so, and its structure may differ.", "known_errors": "At 34 sites r²SCAN's search was repeated with twice the effort and another seed. Of their 60 forms, 49 kept their energy within 0.05 eV. Seven came out lower, by up to 0.4 eV (about 30% of r²SCAN's gap), and four higher, by up to 0.75. Forms in five compositions were relaxed again in cells eight times as large, in r²SCAN at the lower cutoff and with no new search. Some bare vacancies then gave their electrons to the band, and fell by 0.4 to 1.5 eV (30% of r²SCAN's gap or more), so the small cell can hold forms that a film wouldn't. They were all three neutral ones whose filled level lay within 0.3 eV of the conduction edge, three of 13 from there to 0.7, and seven of nine at +1 within 0.6, but none of 13 deeper forms. With electrons kept at the defect, 39 levels moved by 0.05 eV (root mean square; 4% of that gap), and 81 formation energies by 0.06, but 20 others, in which more than five atoms move over 0.5 Å, by 0.18 (15%). At the same structures, 16 r²SCAN levels differed in VASP by 0.04 eV, and 40 formation energies by 0.07 (root mean squares; 3 and 5% of the gap). From each method's conduction edge, 29 levels lay on average 0.57 eV higher in r²SCAN than in the RPA with G₀W₀'s edge, and 0.40 higher in HSE06 (19 and 14% of G₀W₀'s gap). DD-PBE0's and HISS's differed from the RPA's by 2 and 5% of it (root mean squares), though their gaps are 17% wider. Those tests were made before the hydroxyl was searched at −1. With about twice the starts its energy stayed within 0.05 eV at 17 of 24 sites, fell at six, by up to 0.3 eV (about 25% of r²SCAN's gap), and rose at one, by 0.4. A site then also starts from the whole cell's other minima, which lowered about one in eight, by a median of 0.3 eV and up to 1.2. Others may be missed by as much. In cells eight times as large, 20 forms with two electrons trapped beside one H were relaxed again too. Five of the nine whose filled level lay over r²SCAN's conduction edge or within 0.3 eV of it gave them to the band, but none of 11 deeper ones. With their electrons kept, their levels moved by 0.05 eV (root mean square; 3% of r²SCAN's gap). With the hydroxyl, 13 r²SCAN levels differed in VASP by 0.02 eV (2% of the gap), and 11 lay on average 0.57 eV over the RPA's, HSE06's 0.36 over, DD-PBE0's 0.04 under and HISS's 0.06 over (19, 12, 1 and 2% of G₀W₀'s gap). The correction for images puts its whole charge at the H, which by a model of two point charges lowers its level by about 0.02 eV.", "lab_check": "We found no measured thermodynamic level or formation energy of this defect in an amorphous film, so those and their trends with composition are unchecked. r²SCAN and HSE06 make H a shallow donor in crystalline ZnO, In₂O₃ and β-Ga₂O₃, as H or muonium is observed to be, while DD-PBE0 and HISS put its (+1/−1) level 0.3 eV under β-Ga₂O₃'s conduction edge. In dense amorphous InGaZnO₄ each method makes the lowest H⁺ stabler than the lowest H⁻ up to the conduction edge, in all eight cells, and in HSE06 no neutral atom was stable at any of 58 sites, as measured carriers and muons imply. A hydroxyl beside two trapped electrons, which was searched after that check, is stabler than the cell's lowest H⁺ at the edge in one of them in DD-PBE0 and HISS, and in none in r²SCAN or HSE06. With no bar set, H⁻'s filled level there (at the 50 or so sites where it stood out from the valence band) was on average 27% shallower in HSE06 than a measured state that grows with H but may be OH's, and 3 to 6% deeper in HISS and DD-PBE0. Five of hydrogen's harmonic wavenumbers in crystalline ZnO and In₂O₃ were 5.3% from measured ones in r²SCAN (root mean square, with the stretches' anharmonicity taken out), which just misses our bar of 5%. HSE06's gap of amorphous InGaZnO₄ is 21% under measured ones, and DD-PBE0's and HISS's are 8 to 9% over.", "cell": {"atoms": "In36 Ga18 Zn18 O99", "side_Å": 13.19, "film's_density_g/cm³": 6.1}, "site": "cell 5, site 92, an O that was chosen at random, apart from its cell's others", "cell's_gap_eV": {"r²SCAN": 1.26, "HSE06": 2.34, "DD-PBE0": 3.2, "HISS": 3.25, "HSE06, relaxed": 2.39}, "calculated_static_permittivity_in_the_correction": 13.8, "charges": [{"charge": "+1", "starting_structures": "55, of which 20 went to another place or bonding", "hydrogen_is": "a hydroxyl", "hydrogen": [{"nearest_O_Å": 0.997, "next_O_Å": 1.78, "between_those_O_Å": 2.77, "nearest_O's_metals": "In at 2.10 Å (5 O), In at 2.17 Å (5 O), In at 2.27 Å (6 O)", "Bader_charge_e": 0.61}], "from_the_chosen_site_Å": 2.51, "film's_change": {"furthest_move": "O by 0.65 Å", "move_over_0.5_Å": "1 O"}, "atoms_within_3.5_Å_xyz": "H 0.00 0.00 0.00; O -0.14 0.79 -0.60; O 0.06 -1.44 1.03; In -0.07 -0.28 -2.41; O 2.42 0.36 0.45; In -1.48 1.94 0.66; O -1.60 -1.53 -1.27; Ga 1.88 -1.32 1.13; In 1.63 2.19 -0.43; O 1.68 -1.26 -1.89; O 0.45 2.56 1.32; In -1.26 -0.82 2.58; O -3.11 0.87 -0.24; O -1.83 1.20 2.51; In -1.19 -3.22 0.26", "H's_wavenumbers_cm⁻¹": [3107, 1226, 944], "formation_energy_eV": {"r²SCAN": -0.61, "HSE06": -0.48, "DD-PBE0": -0.12, "HISS": -0.2, "HSE06, relaxed": -0.45}, "of_which_the_images'_correction_in_r²SCAN_eV": 0.1, "to_add_for_a_free_energy_eV": {"for its H, against 0.05 bar of H₂": {"100 °C": 0.45, "250 °C": 0.57}}}, {"charge": "0", "searched_without": "any start from the hydroxyl beside trapped electrons, which with one electron may be a form too, and the lowest", "starting_structures": "2, of which 1 trapped their charge elsewhere in the film and 1 gave electrons to the conduction band", "no_form": "r²SCAN found none here, and the hybrids weren't tried."}, {"charge": "−1", "searched_as": "H⁻ on metal", "starting_structures": "45, of which 6 went to another place or bonding and 9 gave electrons to the conduction band", "hydrogen_is": "H on metal", "hydrogen": [{"nearest_O_Å": 2.455, "its_metals": "In at 1.75 Å (5 O), In at 1.88 Å (5 O)", "Bader_charge_e": -0.42}], "from_the_chosen_site_Å": 2.64, "film's_change": {"furthest_move": "O by 0.96 Å", "move_over_0.5_Å": "2 O", "bonds_broken": "1 In–O", "bonds_made": "1 Zn–O"}, "atoms_within_3.5_Å_xyz": "H 0.00 0.00 0.00; In 0.14 -0.96 1.46; In -0.18 1.85 -0.28; O -1.99 0.93 -1.09; O -0.24 -1.49 -2.13; O 1.57 -2.07 0.33; O 0.94 1.43 -2.05; Ga -1.95 -0.66 -1.90; O -0.54 2.12 1.82; O 1.61 0.33 2.45; O -1.07 -2.64 0.91; O -2.01 -0.47 2.26; O 1.76 2.63 0.29; In 0.12 -3.31 -0.72; Ga 3.19 -1.34 0.11", "H's_wavenumbers_cm⁻¹": [1904, 942, 513], "highest_filled_Kohn–Sham_level_with_over_8%_on_H,_where_near_or_over_the_valence_edge_eV": {"r²SCAN": -1.17, "HSE06": -1.93, "DD-PBE0": -2.78, "HISS": -2.79, "HSE06, relaxed": -1.96}, "formation_energy_eV": {"r²SCAN": 1.41, "HSE06": 1.3, "DD-PBE0": 0.93, "HISS": 0.96, "HSE06, relaxed": 1.27}, "of_which_the_images'_correction_in_r²SCAN_eV": 0.1, "to_add_for_a_free_energy_eV": {"for its H, against 0.05 bar of H₂": {"100 °C": 0.32}}}, {"charge": "−1", "searched_as": "a hydroxyl beside two trapped electrons", "starting_structures": "99, of which 47 gave electrons to the conduction band, 12 went to another place or bonding and 10 trapped their charge elsewhere in the film", "hydrogen_is": "a hydroxyl", "hydrogen": [{"nearest_O_Å": 1.043, "next_O_Å": 1.45, "between_those_O_Å": 2.49, "nearest_O's_metals": "Ga at 2.02 Å (3 O), In at 2.19 Å (5 O), In at 2.29 Å (7 O)", "Bader_charge_e": 0.63}], "trapped_electrons": {"of_the_highest_filled_level": "Ga with 3 O has 25% (and gains 0.73 e), Zn with 3 O has 22% (and gains 0.45 e)", "closest_of_those_metals": "Ga–Zn at 2.34 Å, against 3.20 in the perfect film"}, "from_the_chosen_site_Å": 1.14, "film's_change": {"furthest_move": "O by 1.58 Å", "move_over_0.5_Å": "2 O and 1 Ga", "bonds_broken": "1 In–O, 1 Ga–O and 1 Zn–O", "bonds_made": "2 In–O"}, "atoms_within_3.5_Å_xyz": "H 0.00 0.00 0.00; O -0.57 0.59 0.65; O 0.65 -0.94 -0.89; Ga -2.27 0.67 -0.42; O 1.81 -1.00 1.65; In 0.58 -2.53 0.60; O 1.40 2.13 -0.80; In 0.27 -0.01 2.70; In 1.69 0.60 -2.09; In 0.27 2.60 0.90; O -1.77 0.13 -2.21; O -0.72 -1.85 2.19; In -0.45 -1.76 -2.43; O -3.03 -0.84 0.26; O -1.23 -3.12 -0.95", "H's_wavenumbers_cm⁻¹": [2242, 1278, 1193], "trapped_electrons'_Kohn–Sham_level_eV": {"r²SCAN": -0.42, "HSE06": -1.01, "DD-PBE0": -1.8, "HISS": -1.55, "HSE06, relaxed": -1.08}, "formation_energy_eV": {"r²SCAN": 1.06, "HSE06": 1.03, "DD-PBE0": 0.69, "HISS": 0.95, "HSE06, relaxed": 0.99}, "of_which_the_images'_correction_in_r²SCAN_eV": 0.11, "to_add_for_a_free_energy_eV": {"for its H, against 0.05 bar of H₂": {"100 °C": 0.41}}, "relaxed_at_+1,_in_r²SCAN_at_the_lower_cutoff": {"over_the_form_given_at_+1_eV": 0.41, "film's_furthest_atom_from_its_first_place_Å": 0.76}}], "level_(+1/−1)_from_the_conduction_edge_eV": {"r²SCAN": 0.84, "HSE06": 0.75, "DD-PBE0": 0.41, "HISS": 0.58, "HSE06, relaxed": 0.72}, "that_level_with_each_form_at_−1_eV": {"searched as H⁻ on metal": {"r²SCAN": 1.01, "HSE06": 0.89, "DD-PBE0": 0.52, "HISS": 0.58, "HSE06, relaxed": 0.86}, "searched as a hydroxyl beside two trapped electrons": {"r²SCAN": 0.84, "HSE06": 0.75, "DD-PBE0": 0.41, "HISS": 0.58, "HSE06, relaxed": 0.72}}, "stable_charge_at_the_conduction_edge,_before_any_hop": {"r²SCAN": "+1", "HSE06": "+1", "DD-PBE0": "+1", "HISS": "+1", "HSE06, relaxed": "+1"}, "those_methods_agree_on_it": true, "notes": ["In the second form at −1, a start whose charge was trapped further off, and so doesn't count as this defect's, lay 0.3 eV lower in the search."], "note_on_the_runs": "A run of rough relaxations has up to four, with the time of all and the steps of the longest.", "run_times": ["rough r²SCAN relaxations of a search, in our DFT code, 31 runs (171 to 172 atoms): 49 to 647 s each on 8 vCPUs (AMD EPYC, Intel Xeon).", "relaxations with a learned potential, and not DFT, 2 runs (172 atoms): 6 s each on one shared H100.", "r²SCAN relaxation and single point, in our DFT code, 4 runs (171 to 172 atoms): 189 to 472 s each on 8 vCPUs (AMD EPYC, Intel Xeon).", "single points in HSE06, DD-PBE0, HISS, with the search for lower states, in our DFT code, 3 runs (171 to 172 atoms): 45 to 65 s each on one H100.", "HSE06 relaxation and single point, in our DFT code, 3 runs (171 to 172 atoms): 21 to 30 s each on one H200.", "r²SCAN force constants by finite differences, in our DFT code, 3 runs (172 atoms): 186 to 1,359 s each on 8 vCPUs (AMD EPYC, Intel Xeon).", "single points in HSE06, DD-PBE0, HISS, with the search for lower states, in our DFT code (172 atoms): 45 s on one H200.", "the molecule H₂ in each method, in our DFT code (2 atoms): 179 s on 8 vCPUs (AMD EPYC).", "rough r²SCAN relaxations of a search, in our DFT code, 27 runs (171 to 172 atoms): 295 to 4,616 s each on 4 vCPUs (AMD EPYC, Intel Xeon).", "HSE06 relaxation and single point, in our DFT code (172 atoms): 27 s on one H100.", "single points in r²SCAN, HSE06, DD-PBE0, HISS, with the search for lower states, in our DFT code (171 atoms): 144 s on one H200.", "single points in HSE06, with the search for lower states, in our DFT code (171 atoms): 37 s on one H200."]}